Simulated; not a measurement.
{"formula": "ScRuRhSi2", "space_group": "I-4m2", "property": "orbital make-up of the electronic states", "method": {"name": "r²SCAN, with Löwdin's projections of the states", "program": "our DFT code", "known_error": "In our tests on 61 crystals, our DFT code and VASP agreed within 0.05 eV on a centre and 1 point on a share nine times in ten, but another choice of orbitals often changes a share by 10 to 60% of itself, and typically moves a centre by 0.1 eV, or by 0.3 for an early metal's d and 0.7 for a metal's p."}, "notes": ["Our DFT code projects the states on free atoms' orbitals, made orthogonal by Löwdin's method, and our own script averages over energy, so counts and shares are approximate.", "A shell's centre is the mean energy of the middle 80% of its filled states, over all its element's atoms, and its marks are the means around their 10% and 90% points. Its count includes its share of the bonds, so a formally empty shell has one too.", "Energies are from the Fermi level, and states are counted down to −12 eV, or −17 for Sc 3d and Si 3p. A shell may have gaps between its marks, so its centre is a mean and needn't be a level. Weight in a distant band can pull a mark far out, and the centre too.", "Densities of states are of both spins, and are converged to about 5%, except beside narrow peaks and in dips. Those at the Fermi level are averaged over about 0.1 eV, so beside a steep edge they take in its tail.", "The rest of the states lies in shells that aren't named, such as most elements' outer s, or in no orbital, as between the atoms. Most metals' empty p shells aren't projected on, so their neighbours' counts and shares take in part of that weight.", "The d shell of Sc is wide enough to take in part of the neighbours' states, so its weight in the filled states and at the Fermi level can be too high."], "values": {"filled_shells": {"Sc 3d": {"electrons_per_atom": 1.7, "centre_eV": -2.19, "lower_mark_eV": -6.2, "upper_mark_eV": -0.3}, "Ru 4d": {"electrons_per_atom": 7.6, "centre_eV": -2.75, "lower_mark_eV": -5.5, "upper_mark_eV": -1.0}, "Rh 4d": {"electrons_per_atom": 8.4, "centre_eV": -3.41, "lower_mark_eV": -5.6, "upper_mark_eV": -1.5}, "Si 3p": {"electrons_per_atom": 2.9, "centre_eV": -3.99, "lower_mark_eV": -6.7, "upper_mark_eV": -1.3}}, "states_at_the_fermi_level_per_eV_per_atom": 0.33, "mean_states_per_eV_per_atom_in_ranges_from_the_fermi_level": {"−1.5 to 0 eV": 0.57, "−0.3 to 0 eV": 0.36, "0 to 0.3 eV": 0.33, "0 to 1.5 eV": 0.47}, "shares_at_the_fermi_level_percent": {"Sc 3d": 34, "Ru 4d": 22, "Si 3p": 17, "Rh 4d": 12, "the rest": 15}, "states_at_the_fermi_level_per_eV_per_atom_of_its_element": {"Sc 3d": 0.56, "Ru 4d": 0.36, "Rh 4d": 0.2, "Si 3p": 0.14}}, "structure": {"cell": {"a": 4.041, "c": 9.508}, "sites": [["Sc", "2a", 0, 0, 0], ["Ru", "2c", 0, 0.5, 0.25], ["Rh", "2d", 0, 0.5, 0.75], ["Si", "4e", 0, 0, 0.3753]], "relaxed_in": "r²SCAN", "starting_structure": "a calculated one from the Alexandria database"}, "ground_state": {"method": "r²SCAN", "program": "our DFT code", "energy_above_hull_meV_per_atom": 0, "magnetic_order": "none"}, "notes_on_the_results": {"notes": ["Within 1.5 eV of the Fermi level the density of states, per eV and atom and averaged over about 0.1 eV, is highest (1.05) at −1.40 eV. Within 1.5 eV of the Fermi level it is lowest (0.32) at +0.70 eV."]}, "run_times": {"this_property": ["Our DFT code, r²SCAN single point with density of states (5 atoms, 10×10×10 k-mesh, 18×18×18 k-mesh for the density of states): 47 s on 4 vCPUs (AMD EPYC)."]}}